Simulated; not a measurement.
{"series": "Core levels after adsorption of CO on monoclinic HfO₂(001)", "what_changes": "how the surface is ended", "about": "These values are gathered from the members' own records, and the series may have further members that aren't given here. A pair of members is compared in the methods that have both. The methods disagree on it if two put it in opposite orders, each by more than any stated margin, and it's otherwise too close to tell if one is within that margin. Signs are counted likewise. A percentage is null where the mean size is within the margin. Agreement between methods doesn't show that they're right.", "quantities": [{"quantity": "O 1s binding energy from the clean face's vacuum level, in eV", "methods_and_checks": ["Plane-wave PAW DFT in VASP 6.6.1, as the difference of total energies with and without a core hole, corrected on a surface for the hole's periodic images. Each functional takes the same structure, which r²SCAN+rVV10 in our DFT code relaxed, mostly from a learned potential's proposal. Each element's binding energies are tied to one measured line, so the functionals' agreement on their size shows little, and it's their changes between members that test them. The runs have a frozen core, and on our test molecules r²SCAN's 2p shifts of Al, Si, P and S were on average 6 to 7% larger than all-electron PySCF's, by up to 0.6 eV, and some metals' were off by as large a share or more. A small shift whose initial- and final-state parts nearly cancel can be off by a larger one. A member with unlike atoms of an element gives the sort that its note names. Unless the quantity names an element, that atom can be of another element from one member to the next, as the one that binds comes first. Outside metals each face has its own zero, its vacuum level, so a change of binding energy between faces includes that of their potentials, and spectra wouldn't show it as it stands. Members can differ in their site and coverage, and their own records have the known errors."], "members": [{"member": "bare monoclinic HfO₂(001)", "note": "1s of O in CO, bonded to C, and to Hf of the surface; its sort is unchecked against measurements", "r²SCAN": 538.0, "HSE06": 537.99, "PBEsol": 538.06}, {"member": "fluorinated monoclinic HfO₂(001), with 7.6 bridging F per nm²", "note": "1s of O in CO, bonded to C; its own record has a doubt; its sort is unchecked against measurements. Its energy was slow to settle, probably as electrons drifted into a level that the hole pulls down, so every functional's value may include some or all of that transfer.", "HSE06": 541.81, "PBEsol": 541.38}, {"member": "aminated monoclinic HfO₂(001), with 3.8 bridging NH₂ and 3.8 bridging OH per nm²", "note": "1s of O in CO, bonded to C; its own record has a doubt; its sort is unchecked against measurements. Its energy was slow to settle, probably as electrons drifted into a level that the hole pulls down, so every functional's value may include some or all of that transfer.", "r²SCAN": 539.73, "HSE06": 540.08, "PBEsol": 539.55}, {"member": "hydroxylated monoclinic HfO₂(001), with 7.6 bridging OH per nm²", "note": "1s of O in CO, bonded to C; its own record has a doubt; its sort is unchecked against measurements. Its energy was slow to settle, probably as electrons drifted into a level that the hole pulls down, so every functional's value may include some or all of that transfer.", "r²SCAN": 540.45, "HSE06": 540.77, "PBEsol": 540.3}]}, {"quantity": "shift from free CO's O bonded to C, in eV", "methods_and_checks": ["Plane-wave PAW DFT in VASP 6.6.1, as the difference of total energies with and without a core hole, corrected on a surface for the hole's periodic images. Each functional takes the same structure, which r²SCAN+rVV10 in our DFT code relaxed, mostly from a learned potential's proposal. Each element's binding energies are tied to one measured line, so the functionals' agreement on their size shows little, and it's their changes between members that test them. The runs have a frozen core, and on our test molecules r²SCAN's 2p shifts of Al, Si, P and S were on average 6 to 7% larger than all-electron PySCF's, by up to 0.6 eV, and some metals' were off by as large a share or more. A small shift whose initial- and final-state parts nearly cancel can be off by a larger one. A member with unlike atoms of an element gives the sort that its note names. Unless the quantity names an element, that atom can be of another element from one member to the next, as the one that binds comes first. Outside metals each face has its own zero, its vacuum level, so a change of binding energy between faces includes that of their potentials, and spectra wouldn't show it as it stands. Members can differ in their site and coverage, and their own records have the known errors."], "members": [{"member": "bare monoclinic HfO₂(001)", "note": "1s of O in CO, bonded to C, and to Hf of the surface; counted from free CO's O bonded to C; its sort is unchecked against measurements", "r²SCAN": -4.66, "HSE06": -4.61, "PBEsol": -4.69}, {"member": "fluorinated monoclinic HfO₂(001), with 7.6 bridging F per nm²", "note": "1s of O in CO, bonded to C; counted from free CO's O bonded to C; its own record has a doubt; its sort is unchecked against measurements. Its energy was slow to settle, probably as electrons drifted into a level that the hole pulls down, so every functional's value may include some or all of that transfer.", "HSE06": -0.8, "PBEsol": -1.36}, {"member": "aminated monoclinic HfO₂(001), with 3.8 bridging NH₂ and 3.8 bridging OH per nm²", "note": "1s of O in CO, bonded to C; counted from free CO's O bonded to C; its own record has a doubt; its sort is unchecked against measurements. Its energy was slow to settle, probably as electrons drifted into a level that the hole pulls down, so every functional's value may include some or all of that transfer.", "r²SCAN": -2.92, "HSE06": -2.52, "PBEsol": -3.19}, {"member": "hydroxylated monoclinic HfO₂(001), with 7.6 bridging OH per nm²", "note": "1s of O in CO, bonded to C; counted from free CO's O bonded to C; its own record has a doubt; its sort is unchecked against measurements. Its energy was slow to settle, probably as electrons drifted into a level that the hole pulls down, so every functional's value may include some or all of that transfer.", "r²SCAN": -2.2, "HSE06": -1.84, "PBEsol": -2.44}]}, {"quantity": "shift from the substrate's own line, of a surface atom that the species has changed, in eV", "methods_and_checks": ["Plane-wave PAW DFT in VASP 6.6.1, as the difference of total energies with and without a core hole, corrected on a surface for the hole's periodic images. Each functional takes the same structure, which r²SCAN+rVV10 in our DFT code relaxed, mostly from a learned potential's proposal. Each element's binding energies are tied to one measured line, so the functionals' agreement on their size shows little, and it's their changes between members that test them. The runs have a frozen core, and on our test molecules r²SCAN's 2p shifts of Al, Si, P and S were on average 6 to 7% larger than all-electron PySCF's, by up to 0.6 eV, and some metals' were off by as large a share or more. A small shift whose initial- and final-state parts nearly cancel can be off by a larger one. A member with unlike atoms of an element gives the sort that its note names. Unless the quantity names an element, that atom can be of another element from one member to the next, as the one that binds comes first. Outside metals each face has its own zero, its vacuum level, so a change of binding energy between faces includes that of their potentials, and spectra wouldn't show it as it stands. Members can differ in their site and coverage, and their own records have the known errors."], "members": [{"member": "bare monoclinic HfO₂(001)", "note": "4f7/2 of surface Hf bonded to 4 O, and to O of the species; its sort is unchecked against measurements", "r²SCAN": 0.08, "HSE06": 0.1, "PBEsol": 0.11}, {"member": "fluorinated monoclinic HfO₂(001), with 7.6 bridging F per nm²", "note": "4f7/2 of surface Hf bonded to 4 O and 2 F, and to C of the species; its sort is unchecked against measurements", "r²SCAN": 0.16, "HSE06": 0.16, "PBEsol": 0.16}, {"member": "aminated monoclinic HfO₂(001), with 3.8 bridging NH₂ and 3.8 bridging OH per nm²", "note": "4f7/2 of surface Hf bonded to 5 O and N, and to C of the species; its sort is unchecked against measurements", "r²SCAN": -0.17, "HSE06": -0.18, "PBEsol": -0.16}, {"member": "hydroxylated monoclinic HfO₂(001), with 7.6 bridging OH per nm²", "note": "4f7/2 of surface Hf bonded to 6 O, and to C of the species; its sort is unchecked against measurements", "r²SCAN": 0.04, "HSE06": 0.05, "PBEsol": 0.04}], "agreement": {"margin": 0.1, "all methods": {"on_each_member's_sign": {"agree": 2, "disagree": 0, "too_close_to_tell": 2}, "on_each_pair's_order": {"agree": 4, "disagree": 0, "too_close_to_tell": 2}}, "HSE06 against r²SCAN": {"on_each_member's_sign": {"agree": 2, "disagree": 0, "too_close_to_tell": 2}, "on_each_pair's_order": {"agree": 4, "disagree": 0, "too_close_to_tell": 2}, "mean_difference": 0.005, "mean_absolute_difference_as_percent_of_the_mean_size": 8.9, "mean_absolute_difference_in_changes_between_members_as_percent_of_their_mean_size": 9.7}, "PBEsol against r²SCAN": {"on_each_member's_sign": {"agree": 2, "disagree": 0, "too_close_to_tell": 2}, "on_each_pair's_order": {"agree": 4, "disagree": 0, "too_close_to_tell": 2}, "mean_difference": 0.01, "mean_absolute_difference_as_percent_of_the_mean_size": 8.9, "mean_absolute_difference_in_changes_between_members_as_percent_of_their_mean_size": 9.7}}}]}